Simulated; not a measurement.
{"formula": "Nb2VMo2", "space_group": "R-3m", "property": "optical response and colour of a metal", "method": {"name": "r²SCAN", "program": "dft", "known_error": "In our tests on 21 metals, its reflectance near 633 nm missed the measured one by 4 percentage points in the median, but by 19 to 28 in copper, TiN and AuAl₂, and in an earlier test by 38 in VN."}, "notes": ["The spectrum is that of independent particles, without local fields or spin–orbit coupling. The free electrons' damping isn't calculated, but taken as 0.1 eV. The transitions between bands are smeared by 0.1 eV, and their lifetimes, which would smooth peaks and dips, are left out.", "A reflectance is a flat surface's at normal incidence, and the colour is that of its mirror reflection in daylight. They and ε are means over polarisations. The film is free-standing and has that mean ε, and the sunlight is AM1.5G. The sphere is far smaller than the wavelength, and a value for a range is a mean over photon energy.", "The lowest plasmon is taken as the first energy at which ε₁ rises through zero with an ε₂ under 2, or under 5 if that zero is sharp. The strongest peak of energy loss can lie far higher. Over 8 eV ε₁ often grazes zero, so the plasmon can be many eV wide, and another zero could have counted. Its energy hasn't been tested against measurement."], "values": {"unscreened_plasma_energy_of_free_electrons_eV": 5.95, "polarisation_of_plasmon_and_onset": "none, as they are those of the mean ε", "lowest_plasmon_eV": 11.14, "interband_onset_eV": null, "reflectance_percent": {"450 nm": 61, "550 nm": 62, "633 nm": 63, "650 nm": 63}, "permittivity_at_633_nm": {"ε1": -5.1, "ε2": 30}, "interband_ε2": {"0.5 eV": 144, "0.75 eV": 84, "1 eV": 46, "1.25 eV": 34, "1.5 eV": 33, "2 eV": 29, "3 eV": 18, "5 eV": 18}, "plasmonic_quality_−ε1/ε2_at_633_nm": 0.17, "colour_CIELAB": {"L*": 83, "a*": 0, "b*": 1, "C*": 1}, "sunlight_absorbed_by_an_opaque_piece_percent": 31, "daylight_through_a_10_nm_film_percent": 14, "width_of_hyperbolic_range_eV": 0.0, "absorption_of_a_small_sphere_in_water_um2_per_um3": {"400 to 700 nm": 11, "700 to 1350 nm": 3.5}, "mean_interband_ε2_from_800_to_2500_nm": 60}, "structure": {"cell": {"a": 4.442, "c": 14.04}, "sites": [["Nb", "6c", 0, 0, 0.2043], ["V", "3a", 0, 0, 0], ["Mo", "6c", 0, 0, 0.3999]], "relaxed_in": "r²SCAN", "starting_structure": "a calculated one from the Alexandria database"}, "ground_state": {"method": "r²SCAN", "program": "dft", "energy_above_hull_meV_per_atom": 46, "magnetic_order": "none"}, "notes_on_the_results": {"notes": ["The free electrons' plasma energy is 5.95 eV (6.0 across c and 5.9 along c). The mean ε₁ first rises through zero at 3.37 eV, but with an ε₂ of 17 that is too damped to count as a plasmon. The lowest zero that is sharp, or has little loss, is the plasmon at 11.14 eV.", "Up to 8 eV, the mean ε₂ of the transitions between bands has a local peak of 24 at 4.4 eV. It is already over 1 at 0.3 eV, the lowest energy that is looked at, so no onset is given. A clear window, in which it stays under 1 just above the plasmon, is looked for only where the plasmon lies under 5 eV.", "At 633 nm, depending on the polarisation, it reflects 64% across c and 61% along c, a contrast of 3 points.", "The absorption of a small sphere of it in water has no strong, clear peak between 0.5 and 5 eV, but rises to 23 μm² per μm³ by 5 eV. The sphere's plasmon needs ε₁ near −3.5 and a small ε₂.", "From 3.89 eV to 4.26 eV, ε₁ is negative for one polarisation and positive for another, and that is the widest of several such stretches. But to count as hyperbolic it has to be larger in size than ε₂ in both, and no such range is 0.05 eV wide. Within that stretch it comes nearest at 4.09 eV, where ε is 1.3 + 22i across c and −1.3 + 21i along c."]}, "run_times": {"this_property": ["r²SCAN single point with independent-particle optics (5 atoms, 800 k-points, 85 bands, k·p interpolation between the k-points): 63 s on 4 vCPUs (AMD EPYC)."]}}